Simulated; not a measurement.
{"material": "amorphous ZnSnO₃", "defect": "La in place of Sn", "method": "These results are calculated by density functional theory, in the hybrid HSE06 unless a key names another functional. The film is modelled by 6 periodic cells, with no surface, which were chosen from 8 for a low energy and a wide gap. First the learned potential PET-MAD-S 1.6 quenched them from the melt at about 60 K/ps, with springs to keep hot anions from pairing. r²SCAN then aged each by keeping whichever of over 100 local disturbances lowered it, and r²SCAN+rVV10 relaxed it to zero stress. Plain r²SCAN then relaxed its atoms once more. Each site is a random Sn atom of a cell. The film only relaxes about the defect, and isn't melted or annealed with it, so an impurity that was there during growth may be bonded otherwise. Our plane-wave PAW DFT code relaxed each charge at fixed volume and spin, first in r²SCAN (500 eV) from distorted starts and from the neighbouring charges' structures, and then in HSE06 (450 eV) from the best of those, at the k-point (¼, ¼, ¼), with Γ too for the band edges. Spin–orbit coupling and zero-point motion are left out. Charged cells have Kumagai and Oba's correction, and vertical levels that of Gake et al., both in our own code, with the film's dielectric constants from perturbation theory in r²SCAN, at Γ in one to three of its cells.", "known_error": "In our tests, mostly on vacancies, H and main-group guests in oxides and nitrides, a site's thermodynamic level in HSE06 moved by 0.05 eV in VASP at the same structures (root mean square), by 0.2 in a cell four times as large, and by 0.2 with 60% more starts, which moved a mean of six sites by 0.1. Most hardly moved, and a few by 1 eV or more. Those starts moved HSE06's vertical levels by 0.4 eV, and formation energies in both HSE06 and r²SCAN by 0.2, apart from two sites in Si₃N₄. Where we compared them, HSE06's gaps of such cells lay from about 1.5 eV under measured ones (SiO₂ and AlN) to about 1 over (Nb₂O₅), so whether a level near an edge is in a real film's gap isn't settled.", "check_against_measurements": "In HSE06, eleven vertical levels in amorphous oxides were 0.9 eV from measured absorption, photoemission and detrapping energies (root mean square), which misses our bar of 0.6, though an absorption also has the attraction that these leave out. The error in a change was 1.2 eV, against 2.1 for predicting none. HSE06's thermodynamic levels in two silicate glasses failed against redox potentials in melts: under 80% of pairs were in order, and changes were worse than predicting none. A melt compensates each charge and these cells don't, and the errors follow the defect's charge, by about 1 eV for each unit.", "definitions": "A level is the Fermi level at which two relaxed charges are equal in energy, whatever barrier lies between them. A vertical level keeps the atoms of its first charge, and has no attraction between electron and hole. Each method's edges are its own highest filled and lowest empty levels of the same cell with nothing added. They can be tail states, and they and the film's own traps can lie on the miscoordinated atoms that a fast quench leaves. U is the level at which a charge gains an electron less that at which it loses one. It is given only at sites where every carrier is on or beside the defect, and the spin on the La changes in both steps with no bond between anions made or broken, so its mean needn't be the difference of the mean levels. A carrier counts as spread if under about half of it lies in a sphere of 15 atoms' volume. So small a cell can't hold a shallow, hydrogen-like state. A state with no unpaired electron is spin-restricted. Each method has its own state of each charge, which is the lowest that it found, except that one with a spread carrier has to be 0.7 eV lower to count, and one with a carrier trapped elsewhere 0.5 eV. Charges that weren't tried can be lower, as the film itself can trap further carriers. A bond is any contact within 0.45 Å of the covalent radii's sum that no third atom bridges at over 80°. Formation energies have the Fermi level at the method's own valence edge, and exchange atoms with double hcp La and grey Sn. They leave out what the glass itself gained, where undoing the defect shows a gain. If the La held all the change, its formal valence would be the charge plus 4.", "charges_tried": ["0", "−1"], "sites": 6, "levels": [{"charges": "0/−1", "above_valence_edge_in_hse06_ev": {"mean": 0.89, "standard_deviation": 0.34, "sites": 6}, "below_conduction_edge_in_hse06_ev": {"mean": 1.61, "standard_deviation": 0.29, "sites": 6}, "above_valence_edge_by_site_in_hse06_ev": [0.45, 1.16, 0.63, 1.26, 0.7, 1.16], "above_valence_edge_where_all_carriers_are_on_or_beside_the_defect_in_hse06_ev": {"mean": 0.84, "standard_deviation": 0.35, "sites": 5}, "above_valence_edge_in_r2scan_ev": {"mean": 0.18, "standard_deviation": 0.25, "sites": 6}, "notes_on_hse06": ["At 5 of the 6 sites the spin changes on the atoms beside the La, and hardly on the La itself.", "At 1 of the 6 sites a carrier lies mainly on the film's atoms beyond the defect's first neighbours at charge 0, in a trap that the film has anyway or that the defect made."]}], "vertical_levels": [{"from_charge": "0", "to_charge": "−1", "above_valence_edge_in_hse06_ev": {"mean": 2.47, "standard_deviation": 0.36, "sites": 5}, "below_conduction_edge_in_hse06_ev": {"mean": 0.0, "standard_deviation": 0.31, "sites": 5}, "above_valence_edge_by_site_in_hse06_ev": [1.9, 2.61, 2.75, 2.76, 2.37, null], "notes_on_hse06": ["At 3 of the 6 sites it lies within the conduction band.", "At 1 of the 6 sites there is no value, as a carrier lay away from the defect, the orbital nearest the gap wasn't the defect's, the changed state wasn't found on it, or a calculation failed. The mean leaves such sites out."]}, {"from_charge": "−1", "to_charge": "0", "above_valence_edge_in_hse06_ev": {"mean": 0.07, "standard_deviation": 0.1, "sites": 2}, "below_conduction_edge_in_hse06_ev": {"mean": 2.43, "standard_deviation": 0.09, "sites": 2}, "above_valence_edge_by_site_in_hse06_ev": [null, 0.14, null, 0.0, null, null], "notes_on_hse06": ["At 4 of the 6 sites there is no value, as a carrier lay away from the defect, the orbital nearest the gap wasn't the defect's, the changed state wasn't found on it, or a calculation failed. The mean leaves such sites out.", "At 1 of the 6 sites it lies within the valence band."]}], "states_in_hse06": [{"charge": "0", "sites_by_where_its_carriers_lie": {"on or beside the defect": 5, "some trapped elsewhere in the film": 1}, "sites_where_it_is_the_lowest_of_the_charges_tried_somewhere_in_the_gap": 6, "sites_by_unpaired_electrons": {"1": 6}, "sites_by_element_with_most_spin": {"O": 6}, "the_guests_spin_and_bonds_are_of": "the 5 of these sites with no carrier elsewhere", "spin_on_the_added_La_where_the_state_has_unpaired_electrons": {"mean": -0.01, "standard_deviation": 0.0, "sites": 5}, "bonds_of_the_added_La": {"O": {"mean_number": 7.6, "mean_length_angstrom": 2.52}}, "formation_energy_in_r2scan_ev": {"mean": -2.94, "standard_deviation": 0.59, "sites": 6}}, {"charge": "−1", "sites_where_it_is_the_lowest_of_the_charges_tried_somewhere_in_the_gap": 6, "sites_by_unpaired_electrons": {"0": 6}, "bonds_of_the_added_La": {"O": {"mean_number": 7.8, "mean_length_angstrom": 2.55}}, "formation_energy_in_r2scan_ev": {"mean": -2.76, "standard_deviation": 0.43, "sites": 6}}], "film": {"cells": 6, "atoms_in_a_cell": {"O": 63, "Sn": 21, "Zn": 21}, "atoms_of_all_its_cells_by_number_of_bonds_in_r2scan": {"O": {"2": 3, "3": 251, "4": 124}, "Sn": {"4": 1, "5": 35, "6": 90}, "Zn": {"3": 5, "4": 87, "5": 31, "6": 3}}, "density_in_r2scan_rvv10_g_per_cm3": 6.31, "static_dielectric_constant_in_r2scan": 15.21, "electronic_dielectric_constant_in_r2scan": 4.31, "gap_in_hse06_ev": 2.5, "gap_in_r2scan_ev": 1.29, "cells_found_to_trap_one_hole_stably_with_nothing_added_in_hse06": "6 of 6", "level_of_that_hole_above_valence_edge_in_hse06_ev": {"mean": 0.72, "standard_deviation": 0.16, "sites": 6}, "cells_found_to_trap_one_electron_stably_with_nothing_added_in_hse06": "0 of 6"}, "run_times": ["a batch of r²SCAN relaxations in our DFT code, 60 runs (105 atoms): 14 to 845 s each on 16 vCPUs (AMD EPYC, Intel Xeon).", "a batch of r²SCAN single points in our DFT code, 6 runs (105 atoms): 11 to 14 s each on 16 vCPUs (AMD EPYC).", "a batch of HSE06 relaxations in our DFT code, 28 runs (105 atoms): 92 to 3,165 s each on 16 vCPUs (AMD EPYC, Intel Xeon).", "a batch of HSE06 single points in our DFT code, 11 runs (105 atoms): 33 to 748 s each on 16 vCPUs (AMD EPYC, Intel Xeon)."]}